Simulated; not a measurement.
{"formula": "Y3MgFe8", "space_group": "R3m", "property": "magnetocrystalline anisotropy and orbital moments", "method": {"name": "r²SCAN with spin–orbit coupling, in the projected form, by second variation, summed by tetrahedra, without the spins' canting", "program": "dft", "known_error": "On 20 ferromagnetic metals in our tests, given their measured structures and orders, it had the measured easy direction for 16 and the anisotropy constant within a factor of two for 10, but another order can reverse its sign. r²SCAN has no unique form for spins that can tilt. On 60 random magnets with small cells, in the DFT code but with smearing, older PAW data and coarser k-meshes, the spin–orbit part in its multicollinear form, which we trust less, differed from the projected form's by a median of 21%, and had the other sign for 6."}, "notes": ["The anisotropy is for 0 K, and includes the dipolar energy. We haven't tested the orbital moments against measurements.", "An element's sites are numbered as they come in the structure.", "The remaining notes are on the crystal's structure and ground state.", "r²SCAN puts the magnetic metals Cr, Fe and Co too low in energy beside many of their compounds, so one that has been made can seem unstable, most of all where that element is among its competing phases.", "r²SCAN can give a metal moments that are too large, or that the real one lacks, and can choose the wrong order."], "caution": "Some of these results are doubtful; see the notes after them.", "structure": {"cell": {"a": 5.16, "c": 25.255}, "sites": [["Y", "3a", 0, 0, 0], ["Y", "3a", 0, 0, 0.1264], ["Y", "3a", 0, 0, 0.5049], ["Mg", "3a", 0, 0, 0.6284], ["Fe", "3a", 0, 0, 0.3155], ["Fe", "3a", 0, 0, 0.8147], ["Fe", "9b", 0.1654, 0.8346, 0.3972], ["Fe", "9b", 0.1665, 0.8335, 0.899]], "relaxed_in": "r²SCAN", "starting_structure": "a calculated one from the Alexandria database"}, "values": {"anisotropy_constant_MJ_per_m3": -0.069, "anisotropy_energy_meV_per_magnetic_atom": -0.011, "easy_plane_at_right_angles_to": "c", "direction_is_clear_of_the_k_point_error": false, "spin_magnetisation_T": 1.0, "orbital_moments_μB": {"spins along c": {"Y1": -0.007, "Y2": -0.008, "Y3": -0.005, "Fe1": 0.047, "Fe2": 0.041, "Fe3": 0.05, "Fe4": 0.047}, "spins along a": {"Y1": -0.006, "Y2": -0.007, "Y3": -0.006, "Fe1": 0.048, "Fe2": 0.051, "Fe3": 0.046, "Fe4": 0.05}}}, "ground_state": {"method": "r²SCAN", "program": "dft", "energy_above_hull_meV_per_atom": 89, "magnetic_order": "ferrimagnetic"}, "notes_on_the_results": {"notes": ["Spin–orbit coupling is added to the collinear state by second variation. In r²SCAN the spin moments within atomic spheres are Y1 −0.42, Y2 −0.54, Y3 −0.48, Mg −0.20, Fe1 2.62, Fe2 2.64, Fe3 2.61, Fe4 2.67 μB. The magnetic atoms are taken to be those of Fe1, Fe2, Fe3 and Fe4.", "The spins come out lying in the plane at right angles to c. Along c they cost 0.0105 meV per magnetic atom more, so K = −0.069 MJ/m³, to within about 0.044 from the k-points and how they are summed. K is too near its error, so which direction is easier isn't settled.", "In meV per magnetic atom, the energy along a less that along c is made of −0.0084 from spin–orbit coupling in second variation with smearing, −0.0017 from removing the smearing and −0.0004 from the dipolar fields between the atoms (without a sample's shape). Half the change in each element's spin–orbit energy is Y +0.0012, Mg +0.0000, Fe −0.0101. That splits what two elements cause together equally between them, and would add up to the first part if second order were exact.", "Orbital moments are means over a site's atoms, projected on orthogonalised (Löwdin) atomic orbitals, in second variation, and positive where parallel to the atom's spin.", "The anisotropy field 2|K|/M would be 0.175 T, but no field, magnetic hardness or energy product is given as a value, since K's sign isn't settled.", "The dipolar part is summed over the spin density of the run without spin–orbit coupling. It leaves out each atom's field on itself, taking an atom to be all the points that lie nearest to it.", "In its projected form, r²SCAN sees the spin density only along the direction that is being tested, so a tilt of the spins away from that direction has no exchange field. Symmetry lets the spins cant when they lie along some of these directions. The projected form leaves out the energy of that canting, which can exceed the whole anisotropy, and reverse its sign.", "The finest k-mesh has 1,568 points. The directions' energies are summed on it by tetrahedra, which have no smearing but converge more slowly with the k-mesh. The density, the spin and orbital moments and the elements' shares have a Gaussian smearing of 0.1 eV. The PAW data and the cutoff, of 561 eV, are the defaults of the DFT code."]}, "run_times": {"this_property": ["r²SCAN single point (12 atoms, 196 k-points, spin-polarised): 36 s on 4 vCPUs (Intel Xeon).", "NumPy and SciPy, dipolar sum over the spin density: 8 s on 4 vCPUs (Intel Xeon).", "r²SCAN single point with force-theorem magnetic anisotropy, continued from the converged state (12 atoms, 196 k-points, 1,568-point k-mesh for the non-self-consistent bands, spin-polarised): 5.6 min on 4 vCPUs (Intel Xeon).", "Together these used 25 vCPU-minutes."]}}